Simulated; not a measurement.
{"formula": "Cs2Hg3S4", "space_group": "Ibam", "property": "relaxed structure and ground state", "method": {"name": "MS2", "program": "VASP 6.6.1", "in_general": "The crystal is relaxed with density functional theory in VASP, a plane-wave PAW code, using MS2, a meta-GGA functional, with spin. DFT starts from a learned potential's guess (PET-MAD or PET-OMat) where that lies near the starting structure, and from the starting structure too where the guess goes far. A few collinear magnetic orders are tried wherever a moment survives, and the relaxation keeps the starting symmetry unless such an order lowers it. All this is at 0 K, for perfectly ordered crystals, without zero-point energy, spin–orbit coupling, a Hubbard U or long-range dispersion forces. VASP gives the energies, forces and stresses, and our own optimiser moves the atoms and the cell, with the stress corrected for the finite cutoff. In our tests, runs on one structure settled in states up to 0.17 eV per atom apart, and volumes were up to 8% too small."}, "values": {"volume_Å3_per_atom": 29.9, "density_g_per_cm3": 6.14, "formation_energy_eV_per_atom": -0.647, "band_gap_eV": 2.27, "least_direct_gap_eV": 2.3, "magnetic_order": "none"}, "structure": {"cell": {"a": 6.294, "b": 11.76, "c": 14.543}, "sites": [["Cs", "8j", 0.2414, 0.3787, 0], ["Hg", "4a", 0, 0, 0.25], ["Hg", "8g", 0, 0.3467, 0.25], ["S", "16k", 0.2228, 0.1313, 0.1428]], "relaxed_in": "MS2", "starting_structure": "a measured one from the Crystallography Open Database", "before_relaxation": {"space_group": "Ibam", "cell": {"a": 6.278, "b": 11.601, "c": 14.431}, "sites": [["Cs", "8j", 0.2418, 0.3788, 0], ["Hg", "4a", 0, 0, 0.25], ["Hg", "8g", 0, 0.3402, 0.25], ["S", "16k", 0.2205, 0.1316, 0.143]]}}, "measured": ["Measured at 293 K: a = 6.278 Å, b = 11.601 Å and c = 14.431 Å (Islam et al., Chemistry of Materials, 2014; COD 4002165). The relaxed volume is 2.4% larger. In the measured cell, the relaxed fractional coordinates put every atom within 0.08 Å of its measured place."], "notes_on_the_results": {"notes": ["Relaxed Cs₂Hg₃S₄: space group Ibam, 18 atoms in the primitive cell, 29.90 Å³ per atom, 6.14 g/cm³", "Neighbours: Cs has 8 S at 3.58 to 3.87 Å [CsS₈ cube]. Hg1 has 4 S at 2.60 Å [HgS₄ tetrahedron, angles 106 to 115°]. Hg2 has 2 S at 2.35 Å (167° apart) [2 more S at 3.29 Å]. S has 2 Hg at 2.35 and 2.60 Å (94° apart) and 4 Cs at 3.58 to 3.87 Å. The shortest Hg–Hg distance is 3.61 Å and Cs–Hg 3.96 Å.", "Formation energy: −0.647 eV per atom, from bcc Cs (space group Im-3m), solid Hg (space group R-3m) and orthorhombic S₈ (space group Fddd).", "Magnetism: no moments survive from a start with parallel spins.", "Band gap (MS2): 2.27 eV, indirect, from a point near k = (0.22, 0, 0) to Γ. At their nearest, the two edges' k-points lie 0.22 Å⁻¹ apart. The least direct gap is 2.30 eV, at Γ. Here k is in the reciprocal axes of the conventional cell."]}, "run_times": {"this_calculation": ["VASP, MS2 single point (18 atoms, 12 k-points, spin-polarised, light settings): 12 min on 4 vCPUs (AMD EPYC).", "VASP, MS2 single point (18 atoms, 45 k-points): 3.4 min on 16 vCPUs (AMD EPYC).", "The learned potential PET-OMat, finite-difference Hessian to precondition DFT's relaxation (18 atoms): 15 s on 4 vCPUs (AMD EPYC).", "VASP, MS2 relaxation (18 atoms, 12 k-points, 3 steps): 5.2 min on 16 vCPUs (AMD EPYC).", "VASP, MS2 single point with band energies (18 atoms, 24 k-points, bands at 70 k-points): 19 min on 16 vCPUs (Intel Xeon).", "Together these used 8.2 vCPU-hours."]}}